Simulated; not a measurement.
{"material": "amorphous Al₅₅La₃₁Si₁₄ oxynitride with 16% N", "family": "silicate glasses and oxynitrides", "design": {"base": "Al", "second": "La", "second_percent": 31, "third": "Si", "third_percent": 14, "fourth": null, "fourth_percent": 0, "nitrogen": 16}, "nominal_atomic_percent": {"Al": 22.42, "La": 12.63, "N": 9.48, "O": 49.77, "Si": 5.71}, "method": "One cell of this glass, which learned potentials quenched from the melt and DFT then relaxed. One cell's values scatter about the glass's. Springs kept the hot anions from pairing. So fast a quench leaves more disorder than a real glass has, and the composition may really crystallise or unmix. VASP then calculated the cells in r²SCAN+rVV10 at one k-point, without spin. A cell counts as relaxed if no force is over 0.15 eV/Å. A learned potential proposes how the ions follow a strain or a field, and directions in which it slides are pinned. That can leave one cell's modulus a fifth too high. The moduli are Voigt's averages, an upper bound. Neighbours are counted within 1.32 times the cation's usual distance to its three nearest anions, and their means are over the cations. The mean bond length averages each kind of bond's median. The formation energy is from the elements' crystals and molecules, whose runs had their own cutoff and k-meshes, with no correction. The electrons' responses are plain r²SCAN's. The spectrum is of independent electrons on a finer mesh, with the empty bands raised by HSE06's shift. Tauc's line is fitted where α is 30,000 to 200,000 per cm, and no gap is given where it ends well below the cells' lowest transitions. The index is at 633 nm, from ε∞ in a finite field, with that spectrum's dispersion.", "check_against_measurements": {"summary": "Against measurements on dense films and bulk glasses of oxides and oxynitrides, this method's mean error, and its root-mean-square error in a change, were: density 1% low and 5% (45 cases); Young's modulus 18% low and 21% (29 cases); index 1% high and 3% (34 cases); dielectric constant κ 3% low and 37% (76 cases); Tauc gap 13% low and 23% (31 cases, and 1 with no value). Over amorphous materials of all sorts, they were 1% high and 2% for 50 bond lengths, and 1% high and 13% for 53 coordination numbers. No formation energy or thermal conductivity was compared.", "properties": {"density": {"bar": "met", "least_change_taken_as_resolved": "12%"}, "Young's modulus": {"bar": "missed, with an error in a change of 21% (23% among films), against a bar of 11% and 64% for predicting no change", "least_change_taken_as_resolved": "26%"}, "refractive index": {"bar": "missed, with an error in a change of 4.1% among films, against a bar of 3.5% and 19% for predicting no change", "least_change_taken_as_resolved": "7%"}, "dielectric constant κ": {"bar": "missed, with an error in a change of 37% (45% among films), against a bar of 15% and 90% for predicting no change", "least_change_taken_as_resolved": "57%"}, "Tauc gap": {"bar": "missed, with an error in a change of 23%, against a bar of 9% and 39% for predicting no change", "least_change_taken_as_resolved": "26%"}, "mean bond length": {"bar": "missed, with an error in a change of 2.7% among films, against a bar of 2% and 22% for predicting no change", "least_change_taken_as_resolved": "4%"}, "mean coordination number": {"bar": "missed, with an error in a change of 13% (15% among films), against a bar of 10% and 69% for predicting no change", "least_change_taken_as_resolved": "17%"}}}, "atoms_in_the_cell": {"Al": 23, "La": 13, "N": 10, "O": 51, "Si": 6}, "density_g_per_cm3": 4.423, "youngs_modulus_gpa": 110.483, "mean_coordination": 5.119, "mean_bond_length_angstrom": 2.104, "formation_energy_ev_per_atom": -3.057, "bulk_modulus_gpa": 83.51, "shear_modulus_gpa": 43.174, "failures": [], "structure_from_the_learned_potential": {"cubic_cell_side_angstrom": 11.007, "positions_angstrom": {"Al": [[6.903, 4.954, 3.62], [8.972, 9.658, 5.775], [5.704, 7.362, 5.514], [2.674, 6.997, 6.48], [10.169, 3.08, 11.007], [2.908, 1.294, 4.734], [4.667, 3.002, 2.597], [6.313, 0.992, 8.7], [0.119, 5.168, 5.919], [6.415, 6.03, 8.638], [0.19, 1.099, 3.454], [2.638, 8.762, 9.081], [4.728, 7.435, 0.045], [0.144, 7.651, 4.339], [7.266, 3.151, 1.529], [10.659, 8.803, 10.102], [6.517, 8.905, 2.65], [10.127, 4.531, 3.017], [8.405, 6.531, 5.939], [4.244, 0.166, 7.444], [0.861, 9.75, 1.856], [0.255, 6.851, 1.46], [1.663, 2.937, 7.114]], "La": [[6.009, 0.389, 4.501], [4.399, 10.788, 0.717], [6.138, 3.718, 6.524], [3.039, 4.786, 4.423], [4.46, 3.535, 9.923], [8.164, 6.722, 0.594], [3.287, 8.43, 3.524], [1.349, 0.837, 9.796], [1.354, 5.591, 9.189], [9.539, 1.997, 7.295], [1.094, 10.182, 6.661], [7.202, 8.944, 8.522], [8.676, 0.089, 0.428]], "N": [[5.44, 3.945, 4.002], [3.13, 3.859, 1.803], [8.293, 8.841, 2.171], [2.945, 10.361, 8.342], [8.072, 5.096, 7.116], [4.0, 6.843, 5.291], [9.448, 4.156, 9.531], [7.38, 2.412, 8.451], [0.851, 8.051, 2.675], [10.377, 10.775, 2.497]], "O": [[1.497, 5.81, 0.746], [2.832, 7.244, 8.203], [10.003, 1.983, 4.384], [5.958, 10.566, 2.35], [5.604, 2.65, 1.153], [1.515, 8.037, 5.477], [7.658, 2.069, 5.486], [10.579, 5.958, 7.776], [7.045, 6.328, 4.745], [6.806, 4.657, 10.019], [0.821, 8.794, 8.823], [3.858, 0.145, 5.714], [2.331, 3.572, 8.63], [9.72, 10.666, 6.936], [8.307, 6.669, 9.127], [0.461, 9.969, 0.147], [5.836, 8.771, 4.338], [6.057, 10.816, 7.339], [9.014, 9.384, 9.946], [6.114, 7.243, 7.248], [3.966, 5.806, 0.042], [0.506, 4.727, 4.125], [1.275, 2.006, 2.451], [1.357, 0.473, 4.634], [2.583, 10.165, 2.033], [8.575, 4.142, 4.049], [0.931, 1.361, 7.581], [5.477, 8.001, 1.543], [10.066, 6.479, 5.221], [7.214, 4.902, 1.893], [10.523, 7.264, 10.916], [9.846, 3.398, 1.707], [10.151, 1.452, 10.18], [0.974, 3.187, 0.061], [1.803, 5.468, 6.432], [0.057, 3.579, 6.66], [4.045, 1.547, 3.405], [2.979, 1.672, 0.323], [6.046, 7.287, 9.939], [3.326, 6.369, 2.58], [2.788, 2.736, 5.758], [10.112, 9.059, 4.543], [8.223, 10.472, 4.383], [5.116, 4.858, 8.157], [9.886, 6.056, 2.195], [8.314, 8.239, 6.449], [6.51, 10.954, 10.099], [4.674, 1.667, 8.385], [7.675, 1.976, 2.839], [8.055, 2.59, 0.074], [3.533, 8.63, 10.604]], "Si": [[7.857, 3.452, 9.679], [9.158, 5.455, 8.392], [2.977, 5.476, 1.312], [9.242, 9.75, 3.23], [8.498, 2.475, 4.151], [2.019, 2.692, 1.229]]}}, "structure_relaxed_by_dft": {"cubic_cell_side_angstrom": 11.006, "positions_angstrom": {"Al": [[6.894, 4.962, 3.597], [8.931, 9.664, 5.765], [5.727, 7.372, 5.552], [2.677, 6.98, 6.504], [10.147, 3.055, 11.002], [2.893, 1.264, 4.687], [4.662, 2.985, 2.569], [6.304, 1.002, 8.696], [0.129, 5.146, 5.873], [6.361, 6.095, 8.744], [0.179, 1.093, 3.448], [2.594, 8.765, 9.06], [4.699, 7.497, 0.07], [0.179, 7.678, 4.35], [7.261, 3.156, 1.526], [10.662, 8.815, 10.133], [6.521, 8.921, 2.676], [10.134, 4.506, 2.991], [8.451, 6.518, 5.893], [4.249, 0.148, 7.415], [0.892, 9.748, 1.882], [0.277, 6.838, 1.454], [1.647, 2.907, 7.101]], "La": [[6.023, 0.437, 4.495], [4.428, 10.796, 0.767], [6.206, 3.848, 6.497], [3.049, 4.77, 4.427], [4.465, 3.512, 9.922], [8.202, 6.745, 0.574], [3.328, 8.424, 3.557], [1.338, 0.805, 9.771], [1.308, 5.516, 9.21], [9.504, 2.016, 7.29], [1.028, 10.164, 6.65], [7.271, 8.966, 8.502], [8.617, 0.107, 0.475]], "N": [[5.45, 3.914, 3.978], [3.134, 3.845, 1.769], [8.298, 8.777, 2.208], [2.916, 10.317, 8.233], [8.224, 5.04, 7.015], [4.033, 6.8, 5.337], [9.445, 4.177, 9.529], [7.326, 2.468, 8.461], [0.841, 8.051, 2.677], [10.372, 10.757, 2.493]], "O": [[1.521, 5.807, 0.737], [2.752, 7.212, 8.24], [9.997, 1.969, 4.403], [6.049, 10.604, 2.347], [5.609, 2.626, 1.13], [1.552, 8.037, 5.482], [7.641, 2.085, 5.475], [10.595, 6.048, 7.819], [7.033, 6.295, 4.769], [6.806, 4.703, 10.062], [0.773, 8.898, 8.812], [3.896, 0.177, 5.676], [2.34, 3.528, 8.612], [9.587, 10.661, 6.993], [8.248, 6.643, 9.071], [0.516, 9.95, 0.171], [5.834, 8.772, 4.357], [6.073, 10.828, 7.324], [8.99, 9.339, 10.046], [6.115, 7.232, 7.296], [4.006, 5.834, 0.062], [0.503, 4.676, 4.106], [1.273, 1.983, 2.436], [1.35, 0.427, 4.608], [2.618, 10.15, 2.089], [8.573, 4.143, 4.02], [0.879, 1.351, 7.563], [5.367, 8.121, 1.589], [10.111, 6.491, 5.2], [7.214, 4.913, 1.876], [10.555, 7.245, 10.894], [9.853, 3.348, 1.711], [10.136, 1.425, 10.186], [0.959, 3.182, 0.043], [1.799, 5.458, 6.399], [0.053, 3.607, 6.709], [4.035, 1.53, 3.359], [2.963, 1.642, 0.308], [6.062, 7.374, 10.005], [3.333, 6.354, 2.598], [2.721, 2.704, 5.71], [10.134, 9.081, 4.583], [8.217, 10.466, 4.357], [5.14, 4.88, 8.197], [9.904, 6.016, 2.146], [8.276, 8.216, 6.391], [6.536, 10.959, 10.095], [4.637, 1.609, 8.442], [7.686, 1.969, 2.823], [8.067, 2.615, 0.072], [3.503, 8.677, 10.581]], "Si": [[7.844, 3.491, 9.687], [9.176, 5.462, 8.359], [3.001, 5.473, 1.311], [9.26, 9.719, 3.233], [8.499, 2.478, 4.141], [2.01, 2.678, 1.208]]}}, "run_times": ["melt and quench on the learned potential PET-MAD-S 1.6 (with VASP's single points, to correct its pressure), 6 runs (98 to 103 atoms): 6,099 to 7,184 s each on 4 vCPUs (AMD EPYC).", "r²SCAN+rVV10 relaxation in VASP, 6 runs (98 to 103 atoms): 336 to 1,389 s each on 16 vCPUs (AMD EPYC, Intel Xeon).", "r²SCAN response to a field in VASP, 4 runs (98 to 103 atoms): 889 to 2,263 s each on 16 vCPUs (AMD EPYC, Intel Xeon).", "r²SCAN response to a field in VASP (again, by damped steps, as the Born charges had missed their sum rule) (103 atoms): 2,690 s on 16 vCPUs (AMD EPYC).", "r²SCAN+rVV10 force constants in VASP, 4 runs (98 to 103 atoms): 784 to 1,348 s each on 16 vCPUs (AMD EPYC, Intel Xeon).", "r²SCAN+rVV10 elastic constants in VASP, 6 runs (98 to 103 atoms): 1,404 to 2,096 s each on 16 vCPUs (AMD EPYC, Intel Xeon).", "HSE06 levels in VASP, 4 runs (98 to 103 atoms): 210 to 270 s each on 16 vCPUs (AMD EPYC, Intel Xeon).", "r²SCAN optical spectrum in VASP, 4 runs (98 to 103 atoms): 673 to 904 s each on 16 vCPUs (AMD EPYC, Intel Xeon)."]}